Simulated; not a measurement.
{"formula": "TlGaSe2", "space_group": "I4/mcm", "property": "lattice thermal conductivity", "of": {"temperature_K": 300}, "method": {"name": "the phonons' Boltzmann equation with three-phonon, four-phonon and isotope scattering, and wave-like tunnelling between branches, on forces from r²SCAN+rVV10", "program": "The DFT code, phono3py 4.13 and FourPhonon 1.3, with our own scripts for the force constants", "known_error": "In our tests near 300 K, some in PBEsol, crystals that were too anharmonic for this method or had imaginary modes came out at 0.3 to 4 times the measured value."}, "notes": ["Wavevectors q are in the reciprocal axes of the conventional cell. After ≡ comes the shortest equivalent one.", "The vibrations are calculated without spin–orbit coupling, which can shift them with such heavy atoms.", "The remaining notes are on the crystal's structure and ground state.", "The measured crystal that matches it was made under high pressure, and may be only metastable at normal pressure.", "Without spin–orbit coupling, a narrow gap in r²SCAN+rVV10 of a compound of Sb, Te, Hg or Tl can be too wide as well as too narrow.", "With spin–orbit coupling a gap in r²SCAN+rVV10 is usually too narrow, so it needn't be nearer the real one than the gap without."], "caution": "Some of these results are doubtful; see the notes after them.", "structure": {"cell": {"a": 8.025, "c": 6.42}, "sites": [["Tl", "4a", 0, 0, 0.25], ["Ga", "4b", 0, 0.5, 0.25], ["Se", "8h", 0.1613, 0.6613, 0]], "relaxed_in": "r²SCAN+rVV10", "starting_structure": "a measured one from the Crystallography Open Database"}, "values": {"conductivity_W_per_m_K": null}, "ground_state": {"method": "r²SCAN+rVV10", "program": "dft", "energy_above_hull_meV_per_atom": 0, "magnetic_order": "none"}, "notes_on_the_results": {"notes": ["The conductivity isn't settled, since at 300 K the calculated widths of its phonons are on average 10.4% of their frequencies, and we trust this perturbation theory only up to 8%. Without four-phonon scattering, whose calculated rates are unsure once they are so high, the mean width would be 4.8%. The fitted force constants give no imaginary phonon.", "The solution itself came to 0.83 W/(m K), as a mean over directions. That and the figures below may be far off, and count as no values. In our tests, crystals that were too anharmonic mostly came out at 0.4 to 0.9 times their measured conductivities, but CuI at 4 times. The force constants were fitted to the forces in 90 randomly displaced supercells, with Born charges found by perturbation theory with r²SCAN.", "By direction, the solution came to 0.24 W/(m K) in the plane of a and b, and 2.00 along c.", "The heat capacity is 1.54 MJ/(m³ K). In displacements as large as classical thermal motion's, the cubic forces are 19% of the harmonic ones. The strongest bonds set that figure, which says little of a loosely held atom. Over all the modes, most of which carry little heat, the phonons' widths are on average 10.4% of their frequencies, and would be 4.8% without four-phonon scattering. Four-phonon collisions make 30% of the scattering of those that carry the heat.", "Half of the heat is carried by phonons below 99 cm⁻¹, and nine tenths below 187, in a spectrum that reaches 276. Half is carried by free paths of over 3.9 nm, in modes that hold 4.9% of the heat capacity. Half is carried by phonons that are faster than 1.8 km/s, and half by those that live longer than 2.2 ps. These medians follow whichever modes still carry the heat, so more scattering can raise them. Those figures are of the mean over directions. In the worst one, half of the heat is carried by modes that hold 0.88% of the heat capacity, and the carriers' velocities have a median component that way of 0.81 km/s, and their lifetimes a median of 2.2 ps. In the best, those are 4.2%, 2.0 km/s and 2.2 ps.", "By frequency, in steps of 25 cm⁻¹ from zero, the shares of the heat are 11, 13, 13, 12, 16, 18, 3, 3, 1 and 4%, with 3% above 250. By branch, counted from the lowest at each wavevector, the first 6 carry 5, 5, 3, 6, 4 and 4%, and the other 18 together 72%.", "These are the 8 modes with the largest shares of the heat on this mesh of 1,782 wavevectors, each with its number of equivalent wavevectors, its frequency, speed and lifetime, and their joint share: branch 1 at q = (1/9, 0, 0), ×4, 6 cm⁻¹, 1.3 km/s, 60 ps, 1.2%; branch 2 at q = (1/9, 0, 1/11), ×8, 12 cm⁻¹, 1.9 km/s, 17 ps, 1.1%; branch 2 at q = (1/9, 0, 0), ×4, 7 cm⁻¹, 1.3 km/s, 57 ps, 1.0%; branch 1 at q = (1/9, 0, 1/11), ×8, 9 cm⁻¹, 1.3 km/s, 26 ps, 0.9%; branch 2 at q = (1/9, 1/9, 0), ×4, 10 cm⁻¹, 1.5 km/s, 34 ps, 0.7%; branch 14 at q = (4/9, 1/3, 5/11), ×16, 107 cm⁻¹, 2.7 km/s, 3.5 ps, 0.7%; branch 14 at q = (5/9, 1/3, 5/11), ×16, 108 cm⁻¹, 2.7 km/s, 3.4 ps, 0.7%; branch 14 at q = (4/9, 2/9, 5/11), ×16, 107 cm⁻¹, 2.7 km/s, 3.1 ps, 0.6%. The modes nearest Γ also stand for the longer waves that the mesh misses, so their shares, and those of the lowest frequencies, depend on the mesh. The four-phonon rates are sampled at random, so the lifetime and share of a mode that is scattered mostly that way can be far off.", "It would be 78% higher without four-phonon scattering, 2% higher with one isotope of each element, and the same by relaxation times. The rise without four-phonon scattering is more than those collisions' share suggests, partly since it rests on modes with little other scattering, which are sampled coarsely. Tunnelling between modes gives 12% of it, or 0.10 W/(m K), which is left out of the shares of the heat above. Our own correction for the longest sound waves, which phono3py's mesh samples poorly, gives 2% of the conductivity. In grains of 100 nm, whose walls scatter every phonon, it is 0.78 W/(m K), or 94% as much. That includes 0.10 W/(m K) of tunnelling, which was calculated again with the walls' scattering added to the modes' widths. Of the heat in those grains, tunnelling aside, half is carried below 105 cm⁻¹ and nine tenths below 192, and the lowest three branches carry 11%. With tunnelling, the conductivity within such a grain is 0.21 W/(m K) along a, 0.21 along b and 1.91 along c. Tunnelling isn't calculated again for the mean values without four-phonon scattering and with one isotope of each element, but is held at 0.10 W/(m K).", "By the fitted force constants, the lowest optical mode at Γ is 20 cm⁻¹, moving the atoms mostly perpendicular to c, with 100% of its kinetic energy on Tl; and the lowest mode of the waves that double the cell, at the zone-boundary point q = (0, 0, 1) ≡ (1, 0, 0), is 15 cm⁻¹, moving the atoms mostly along c, with 100% of its kinetic energy on Tl. Under 40 cm⁻¹ the fit can be off by tens of cm⁻¹, and can hide a weak instability. A mode can be low because its atoms are heavy, so these shares needn't show which atom is held most loosely.", "At 300 K its phonons are strongly damped. Heat then also shifts their frequencies, which is left out, and can change the value by a third or more.", "A separate calculation of its harmonic spectrum, by frozen waves, found no imaginary mode at its own wavevectors."]}, "run_times": {"this_property": ["Drawing of randomly displaced supercells: 1 s on 4 vCPUs (AMD EPYC).", "r²SCAN+rVV10 single point, 76 runs: from 10 s (32 atoms, 9 k-points) to 36 s (40 atoms, 18 k-points) on 16 vCPUs (AMD EPYC), summing to 20 min.", "r²SCAN+rVV10 single point, 18 runs: from 22 s to 36 s (both of those: 24 atoms, 12 k-points) on 4 vCPUs (AMD EPYC), summing to 8.6 min.", "r²SCAN DFPT permittivity and Born charges with their ground state (8 atoms, 192 k-points, 8×8×8 k-mesh for the density and further k-points of its own for the field's response): 45 s on 16 vCPUs (AMD EPYC).", "phono3py and FourPhonon, phonon Boltzmann transport with three-phonon scattering and randomly sampled four-phonon processes, after a fit of force constants to given forces (8 atoms, 1,782 three-phonon q-points): 2.7 min on 16 vCPUs (Intel Xeon).", "Together these used 6.9 vCPU-hours."]}}